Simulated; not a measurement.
{"formula": "MnSnGeO6", "space_group": "P4_2nm", "property": "orbital make-up of the electronic states", "method": {"name": "r²SCAN+U (U = 1.7 eV on Mn), with Löwdin's projections of the states", "program": "our DFT code", "known_error": "In our tests on eleven compounds of Cr to Ni, VASP's U, which acts on other orbitals than our DFT code's, gave the d states 1 to 9 points more of the valence edge, in one made the lowest empty state another band's, and moved the d states' centre up by up to 0.4 eV and the anion's p down by up to 0.6 in the five where those were compared, while another choice of orbitals often changes a share by 10 to 60% of itself."}, "notes": ["Our DFT code projects the states on free atoms' orbitals, made orthogonal by Löwdin's method, and our own script averages over energy, so counts and shares are approximate.", "A shell's centre is the mean energy of the middle 80% of its filled states, over all its element's atoms, and its marks are the means around their 10% and 90% points. Its count includes its share of the bonds, so a formally empty shell has one too.", "What a shell has below the lowest energy that is counted, as in the 2s bands of N, O and F, is left out, so its count can be short.", "Energies are from the valence-band top, and states are counted down to −12 eV, or −17 for Sn 5s and Ge 4s. A shell may have gaps between its marks, so its centre is a mean and needn't be a level. Weight in a distant band can pull a mark far out, and the centre too.", "The U lowers the filled states of the shell that it acts on and raises the empty ones, so these figures depend on its size.", "The shares of the highest filled and the lowest empty state are means over any states that are degenerate with them. Those within 0.3 eV can differ, since a flatter band nearby can outweigh that state.", "The rest of the states lies in shells that aren't named, such as most elements' outer s, or in no orbital, as between the atoms. Most metals' empty p shells aren't projected on, so their neighbours' counts and shares take in part of that weight.", "These states are calculated without spin–orbit coupling, which would split Sn 5p.", "The remaining notes are on the crystal's structure and ground state.", "In our tests on oxides, the gap in r²SCAN with a U missed measured ones by 0.5 eV on average, and was about as often too wide as too narrow.", "r²SCAN+U can choose the wrong magnetic order, or give one to a crystal that really has none."], "structure": {"cell": {"a": 4.526, "c": 8.97}, "sites": [["Mn", "2a", 0, 0, 0], ["Sn", "2a", 0, 0, 0.3329], ["Ge", "2a", 0, 0, 0.6657], ["O", "4c", 0.1815, 0.1815, 0.8316], ["O", "4c", 0.2003, 0.2003, 0.5096], ["O", "4c", 0.2014, 0.2014, 0.1571]], "relaxed_in": "r²SCAN+U (U = 1.7 eV on Mn)", "starting_structure": "a calculated one from the Alexandria database"}, "values": {"filled_shells": {"Mn 3d": {"electrons_per_atom": 4.7, "centre_eV": -4.4, "lower_mark_eV": -6.3, "upper_mark_eV": -1.9}, "Sn 5s": {"electrons_per_atom": 0.6, "centre_eV": -7.04, "lower_mark_eV": -8.7, "upper_mark_eV": -4.1}, "Sn 5p": {"electrons_per_atom": 0.8, "centre_eV": -4.58, "lower_mark_eV": -6.8, "upper_mark_eV": -2.4}, "Ge 4s": {"electrons_per_atom": 0.6, "centre_eV": -8.23, "lower_mark_eV": -8.9, "upper_mark_eV": -5.5}, "Ge 4p": {"electrons_per_atom": 0.9, "centre_eV": -5.13, "lower_mark_eV": -6.8, "upper_mark_eV": -2.9}, "O 2p": {"electrons_per_atom": 5.0, "centre_eV": -3.14, "lower_mark_eV": -6.6, "upper_mark_eV": -0.9}}, "shares_within_0.3_eV_of_the_valence_band_top_percent": {"O 2p": 99, "the rest": 1}, "shares_within_0.3_eV_of_the_conduction_band_bottom_percent": {"Mn 3d": 54, "O 2p": 28, "Ge 4s": 3, "Ge 4p": 1, "Sn 5s": 1, "Sn 5p": 1, "the rest": 12}, "shares_of_the_highest_filled_state_percent": {"O 2p": 100}, "shares_of_the_lowest_empty_state_percent": {"Mn 3d": 55, "O 2p": 24, "Ge 4s": 5, "Sn 5p": 2, "the rest": 13}, "other_spins_edge_below_the_valence_band_top_eV": 0.11, "other_spins_edge_above_the_conduction_band_bottom_eV": 0.97, "top_and_bottom_have_opposite_spins": true}, "ground_state": {"method": "r²SCAN+U", "program": "our DFT code", "energy_above_hull_meV_per_atom": 42, "magnetic_order": "ferromagnetic"}, "run_times": {"this_property": ["Our DFT code, r²SCAN+U single point with density of states (18 atoms, 108 k-points, 1,008-point k-mesh for the density of states, spin-polarised): 57 s on 16 vCPUs (AMD EPYC)."]}}